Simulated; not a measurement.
{"series": "Core levels of the products of the adsorption of compounds of Zr on amorphous Al₂O₃ with 7.2 OH per nm²", "what_changes": "the ligands", "about": "These values are gathered from the members' own records, and the series may have further members that aren't given here. A pair of members is compared in the methods that have both. The methods disagree on it if two put it in opposite orders, each by more than any stated margin, and it's otherwise too close to tell if one is within that margin. Signs are counted likewise. A percentage is null where the mean size is within the margin. Agreement between methods doesn't show that they're right.", "quantities": [{"quantity": "Zr 3d5/2 binding energy from the clean face's vacuum level, in eV", "methods_and_checks": ["Plane-wave PAW DFT in VASP 6.6.1, as the difference of total energies with and without a core hole, corrected on a surface for the hole's periodic images. Each functional takes the same structure, which r²SCAN+rVV10 in our DFT code relaxed, mostly from a learned potential's proposal. Each element's binding energies are tied to one measured line, so the functionals' agreement on their size shows little, and it's their changes between members that test them. The runs have a frozen core, and on our test molecules r²SCAN's 2p shifts of Al, Si, P and S were on average 6 to 7% larger than all-electron PySCF's, by up to 0.6 eV, and some metals' were off by as large a share or more. A small shift whose initial- and final-state parts nearly cancel can be off by a larger one. A member with unlike atoms of an element gives the sort that its note names. Unless the quantity names an element, that atom can be of another element from one member to the next, as the one that binds comes first. Outside metals each face has its own zero, its vacuum level, so a change of binding energy between faces includes that of their potentials, and spectra wouldn't show it as it stands. Members can differ in their site and coverage, and their own records have the known errors."], "members": [{"member": "Zr(NMe2)4", "note": "3d5/2 of Zr in C8H25N4Zr, bonded to 4 N, and to 2 O of the surface; its sort is unchecked against measurements", "r²SCAN": 185.37, "HSE06": 185.39, "PBEsol": 185.03}, {"member": "ZrCp(NMe2)3", "note": "3d5/2 of Zr in C11H24N3Zr, bonded to 3 N and 5 C, and to O of the surface; its sort is unchecked against measurements", "r²SCAN": 186.32, "HSE06": 186.28, "PBEsol": 185.97}, {"member": "Zr(NEtMe)4", "note": "3d5/2 of Zr in C12H33N4Zr, bonded to 4 N, and to O of the surface; its sort is unchecked against measurements", "r²SCAN": 185.76, "HSE06": 185.77, "PBEsol": 185.4}], "agreement": {"margin": 0.1, "all methods": {"on_each_member's_sign": {"agree": 3, "disagree": 0}, "on_each_pair's_order": {"agree": 3, "disagree": 0}}, "HSE06 against r²SCAN": {"on_each_member's_sign": {"agree": 3, "disagree": 0}, "on_each_pair's_order": {"agree": 3, "disagree": 0}, "mean_difference": -0.00333, "mean_absolute_difference_as_percent_of_the_mean_size": 0.0, "mean_absolute_difference_in_changes_between_members_as_percent_of_their_mean_size": 6.3}, "PBEsol against r²SCAN": {"on_each_member's_sign": {"agree": 3, "disagree": 0}, "on_each_pair's_order": {"agree": 3, "disagree": 0}, "mean_difference": -0.35, "mean_absolute_difference_as_percent_of_the_mean_size": 0.2, "mean_absolute_difference_in_changes_between_members_as_percent_of_their_mean_size": 2.1}}}, {"quantity": "shift of the named atom's line from the free molecule's, in eV", "methods_and_checks": ["Plane-wave PAW DFT in VASP 6.6.1, as the difference of total energies with and without a core hole, corrected on a surface for the hole's periodic images. Each functional takes the same structure, which r²SCAN+rVV10 in our DFT code relaxed, mostly from a learned potential's proposal. Each element's binding energies are tied to one measured line, so the functionals' agreement on their size shows little, and it's their changes between members that test them. The runs have a frozen core, and on our test molecules r²SCAN's 2p shifts of Al, Si, P and S were on average 6 to 7% larger than all-electron PySCF's, by up to 0.6 eV, and some metals' were off by as large a share or more. A small shift whose initial- and final-state parts nearly cancel can be off by a larger one. A member with unlike atoms of an element gives the sort that its note names. Unless the quantity names an element, that atom can be of another element from one member to the next, as the one that binds comes first. Outside metals each face has its own zero, its vacuum level, so a change of binding energy between faces includes that of their potentials, and spectra wouldn't show it as it stands. Members can differ in their site and coverage, and their own records have the known errors."], "members": [{"member": "Zr(NMe2)4", "note": "3d5/2 of Zr in C8H25N4Zr, bonded to 4 N, and to 2 O of the surface; counted from free Zr(NMe2)4's Zr bonded to 4 N; its sort is unchecked against measurements", "r²SCAN": 0.15, "HSE06": 0.17, "PBEsol": 0.1}, {"member": "ZrCp(NMe2)3", "note": "3d5/2 of Zr in C11H24N3Zr, bonded to 3 N and 5 C, and to O of the surface; counted from free ZrCp(NMe2)3's Zr bonded to 3 N and 5 C; its sort is unchecked against measurements", "r²SCAN": 0.86, "HSE06": 0.88, "PBEsol": 0.78}, {"member": "Zr(NEtMe)4", "note": "3d5/2 of Zr in C12H33N4Zr, bonded to 4 N, and to O of the surface; counted from free Zr(NEtMe)4's Zr bonded to 4 N; its sort is unchecked against measurements", "r²SCAN": 0.61, "HSE06": 0.62, "PBEsol": 0.53}], "agreement": {"margin": 0.1, "all methods": {"on_each_member's_sign": {"agree": 2, "disagree": 0, "too_close_to_tell": 1}, "on_each_pair's_order": {"agree": 3, "disagree": 0}}, "HSE06 against r²SCAN": {"on_each_member's_sign": {"agree": 3, "disagree": 0}, "on_each_pair's_order": {"agree": 3, "disagree": 0}, "mean_difference": 0.0167, "mean_absolute_difference_as_percent_of_the_mean_size": 3.1, "mean_absolute_difference_in_changes_between_members_as_percent_of_their_mean_size": 1.4}, "PBEsol against r²SCAN": {"on_each_member's_sign": {"agree": 2, "disagree": 0, "too_close_to_tell": 1}, "on_each_pair's_order": {"agree": 3, "disagree": 0}, "mean_difference": -0.07, "mean_absolute_difference_as_percent_of_the_mean_size": 13.0, "mean_absolute_difference_in_changes_between_members_as_percent_of_their_mean_size": 4.2}}}, {"quantity": "N 1s binding energy from the clean face's vacuum level, in eV", "methods_and_checks": ["Plane-wave PAW DFT in VASP 6.6.1, as the difference of total energies with and without a core hole, corrected on a surface for the hole's periodic images. Each functional takes the same structure, which r²SCAN+rVV10 in our DFT code relaxed, mostly from a learned potential's proposal. Each element's binding energies are tied to one measured line, so the functionals' agreement on their size shows little, and it's their changes between members that test them. The runs have a frozen core, and on our test molecules r²SCAN's 2p shifts of Al, Si, P and S were on average 6 to 7% larger than all-electron PySCF's, by up to 0.6 eV, and some metals' were off by as large a share or more. A small shift whose initial- and final-state parts nearly cancel can be off by a larger one. A member with unlike atoms of an element gives the sort that its note names. Unless the quantity names an element, that atom can be of another element from one member to the next, as the one that binds comes first. Outside metals each face has its own zero, its vacuum level, so a change of binding energy between faces includes that of their potentials, and spectra wouldn't show it as it stands. Members can differ in their site and coverage, and their own records have the known errors."], "members": [{"member": "Zr(NMe2)4", "note": "1s of N in C8H25N4Zr, bonded to H, 2 C and Zr; its sort is unchecked against measurements", "r²SCAN": 404.43, "HSE06": 404.49, "PBEsol": 404.44}, {"member": "ZrCp(NMe2)3", "note": "1s of N in C11H24N3Zr, bonded to H, 2 C and Zr; its sort is unchecked against measurements", "r²SCAN": 404.78, "HSE06": 404.9, "PBEsol": 404.8}, {"member": "Zr(NEtMe)4", "note": "1s of N in C12H33N4Zr, bonded to H, 2 C and Zr; its sort is unchecked against measurements", "r²SCAN": 404.64, "HSE06": 404.77, "PBEsol": 404.65}], "agreement": {"margin": 0.1, "all methods": {"on_each_member's_sign": {"agree": 3, "disagree": 0}, "on_each_pair's_order": {"agree": 3, "disagree": 0}}, "HSE06 against r²SCAN": {"on_each_member's_sign": {"agree": 3, "disagree": 0}, "on_each_pair's_order": {"agree": 3, "disagree": 0}, "mean_difference": 0.103, "mean_absolute_difference_as_percent_of_the_mean_size": 0.0, "mean_absolute_difference_in_changes_between_members_as_percent_of_their_mean_size": 20.0}, "PBEsol against r²SCAN": {"on_each_member's_sign": {"agree": 3, "disagree": 0}, "on_each_pair's_order": {"agree": 3, "disagree": 0}, "mean_difference": 0.0133, "mean_absolute_difference_as_percent_of_the_mean_size": 0.0, "mean_absolute_difference_in_changes_between_members_as_percent_of_their_mean_size": 2.9}}}, {"quantity": "C 1s binding energy from the clean face's vacuum level, in eV", "methods_and_checks": ["Plane-wave PAW DFT in VASP 6.6.1, as the difference of total energies with and without a core hole, corrected on a surface for the hole's periodic images. Each functional takes the same structure, which r²SCAN+rVV10 in our DFT code relaxed, mostly from a learned potential's proposal. Each element's binding energies are tied to one measured line, so the functionals' agreement on their size shows little, and it's their changes between members that test them. The runs have a frozen core, and on our test molecules r²SCAN's 2p shifts of Al, Si, P and S were on average 6 to 7% larger than all-electron PySCF's, by up to 0.6 eV, and some metals' were off by as large a share or more. A small shift whose initial- and final-state parts nearly cancel can be off by a larger one. A member with unlike atoms of an element gives the sort that its note names. Unless the quantity names an element, that atom can be of another element from one member to the next, as the one that binds comes first. Outside metals each face has its own zero, its vacuum level, so a change of binding energy between faces includes that of their potentials, and spectra wouldn't show it as it stands. Members can differ in their site and coverage, and their own records have the known errors."], "members": [{"member": "Zr(NMe2)4", "note": "1s of C in C8H25N4Zr, bonded to 3 H and N; its sort is unchecked against measurements", "r²SCAN": 290.34, "HSE06": 290.35, "PBEsol": 290.31}, {"member": "ZrCp(NMe2)3", "note": "1s of C in C11H24N3Zr, bonded to 3 H and N; its sort is unchecked against measurements", "r²SCAN": 290.82, "HSE06": 290.87, "PBEsol": 290.73}, {"member": "Zr(NEtMe)4", "note": "1s of C in C12H33N4Zr, bonded to 3 H and N; its sort is unchecked against measurements", "r²SCAN": 290.84, "HSE06": 290.86, "PBEsol": 290.78}], "agreement": {"margin": 0.1, "all methods": {"on_each_member's_sign": {"agree": 3, "disagree": 0}, "on_each_pair's_order": {"agree": 2, "disagree": 0, "too_close_to_tell": 1}}, "HSE06 against r²SCAN": {"on_each_member's_sign": {"agree": 3, "disagree": 0}, "on_each_pair's_order": {"agree": 2, "disagree": 0, "too_close_to_tell": 1}, "mean_difference": 0.0267, "mean_absolute_difference_as_percent_of_the_mean_size": 0.0, "mean_absolute_difference_in_changes_between_members_as_percent_of_their_mean_size": 8.0}, "PBEsol against r²SCAN": {"on_each_member's_sign": {"agree": 3, "disagree": 0}, "on_each_pair's_order": {"agree": 2, "disagree": 0, "too_close_to_tell": 1}, "mean_difference": -0.06, "mean_absolute_difference_as_percent_of_the_mean_size": 0.0, "mean_absolute_difference_in_changes_between_members_as_percent_of_their_mean_size": 12.0}}}, {"quantity": "shift from the substrate's own line, of a surface atom that the species has changed, in eV", "methods_and_checks": ["Plane-wave PAW DFT in VASP 6.6.1, as the difference of total energies with and without a core hole, corrected on a surface for the hole's periodic images. Each functional takes the same structure, which r²SCAN+rVV10 in our DFT code relaxed, mostly from a learned potential's proposal. Each element's binding energies are tied to one measured line, so the functionals' agreement on their size shows little, and it's their changes between members that test them. The runs have a frozen core, and on our test molecules r²SCAN's 2p shifts of Al, Si, P and S were on average 6 to 7% larger than all-electron PySCF's, by up to 0.6 eV, and some metals' were off by as large a share or more. A small shift whose initial- and final-state parts nearly cancel can be off by a larger one. A member with unlike atoms of an element gives the sort that its note names. Unless the quantity names an element, that atom can be of another element from one member to the next, as the one that binds comes first. Outside metals each face has its own zero, its vacuum level, so a change of binding energy between faces includes that of their potentials, and spectra wouldn't show it as it stands. Members can differ in their site and coverage, and their own records have the known errors."], "members": [{"member": "Zr(NMe2)4", "note": "1s of surface O bonded to 2 Al, and to Zr of the species; its sort is unchecked against measurements", "r²SCAN": -0.66, "HSE06": -0.61, "PBEsol": -0.6}, {"member": "ZrCp(NMe2)3", "note": "1s of surface O bonded to H and Al, and to Zr of the species; its sort is unchecked against measurements", "r²SCAN": 1.09, "HSE06": 1.12, "PBEsol": 1.03}, {"member": "Zr(NEtMe)4", "note": "1s of surface O bonded to H and Al, and to Zr of the species; its sort is unchecked against measurements", "r²SCAN": 0.89, "HSE06": 0.93, "PBEsol": 0.84}], "agreement": {"margin": 0.1, "all methods": {"on_each_member's_sign": {"agree": 3, "disagree": 0}, "on_each_pair's_order": {"agree": 3, "disagree": 0}}, "HSE06 against r²SCAN": {"on_each_member's_sign": {"agree": 3, "disagree": 0}, "on_each_pair's_order": {"agree": 3, "disagree": 0}, "mean_difference": 0.04, "mean_absolute_difference_as_percent_of_the_mean_size": 4.5, "mean_absolute_difference_in_changes_between_members_as_percent_of_their_mean_size": 1.1}, "PBEsol against r²SCAN": {"on_each_member's_sign": {"agree": 3, "disagree": 0}, "on_each_pair's_order": {"agree": 3, "disagree": 0}, "mean_difference": -0.0167, "mean_absolute_difference_as_percent_of_the_mean_size": 6.4, "mean_absolute_difference_in_changes_between_members_as_percent_of_their_mean_size": 6.9}}}]}